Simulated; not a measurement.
{"formula": "CaCrO3", "space_group": "Pnma", "property": "dielectric response", "method": {"name": "r²SCAN+U (U = 1 eV on Cr) finite displacements for the vibrations and the Born charges, by forces and Berry phases, and PBEsol+U (U = 2.8 eV on Cr) perturbation theory for the electronic permittivity, at 0 K, in its magnetic order", "program": "dft", "known_error": "In our tests on magnetic insulators, nearly all with a U, PBEsol's electronic permittivity on its own structures was typically 17% above the measured one (17 crystals, whose mean errors ran from 5 to 40%), and in CrN, where it stood in as it does here, both permittivities were about 35% above those of one measured film."}, "notes": ["The indices and the reflectance, at normal incidence, hold well below the gap and above the vibrations, and the polarisability is by Clausius and Mossotti's relation. A single permittivity is a mean over directions, and the single index and the reflectance follow from the mean electronic permittivity. The principal indices are listed lowest first, and the birefringence is their spread.", "Tensors have x along a and y in the plane of a and b, and a Born tensor is that of the atom at its site's listed position, with a row for each direction of the field. An element's sites are numbered in the structure's order.", "The listed frequencies are harmonic, at Γ and transverse, with each degenerate set given once. Stability away from Γ wasn't calculated.", "The remaining notes are on the crystal's structure and ground state.", "r²SCAN+U can choose the wrong magnetic order, or give one to a crystal that really has none."], "caution": "Some of these results are doubtful; see the notes after them.", "structure": {"cell": {"a": 5.376, "b": 7.401, "c": 5.272}, "sites": [["Ca", "4c", 0.0398, 0.25, 0.4931], ["Cr", "4a", 0, 0, 0], ["O", "4c", 0.4861, 0.25, 0.5682], ["O", "8d", 0.2065, 0.536, 0.7178]], "relaxed_in": "r²SCAN+U (U = 1 eV on Cr)", "starting_structure": "a calculated one from the Materials Project"}, "values": {"static_permittivity": 46.3, "electronic_permittivity": 11.1, "ionic_permittivity": 35.2, "refractive_index": 3.34, "principal_refractive_indices": [3.111, 3.277, 3.602], "birefringence": 0.491, "reflectance_below_the_gap": 0.29, "electronic_polarisability_Å3_per_formula_unit": 9.66, "static_permittivity_tensor": [[33.3, 0, 0], [0, 69.8, 0], [0, 0, 35.9]], "electronic_permittivity_tensor": [[9.68, 0, 0], [0, 13.0, 0], [0, 0, 10.7]], "born_charges_e": [{"site": "Ca", "mean": 2.44, "tensor": [[2.29, 0, -0.34], [0, 2.41, 0], [0.74, 0, 2.61]]}, {"site": "Cr", "mean": 6.49, "tensor": [[5.67, -0.49, -1.23], [-0.43, 7.58, -0.88], [-0.11, 0.65, 6.22]]}, {"site": "O1", "mean": -3.17, "tensor": [[-1.64, 0, -0.21], [0, -5.98, 0], [0, 0, -1.89]]}, {"site": "O2", "mean": -2.88, "tensor": [[-3.16, -0.07, 1.83], [-0.01, -2.0, -0.13], [1.54, 0.12, -3.47]]}], "infrared_active_frequencies_cm-1": [165, 168, 168, 211, 231, 235, 239, 292, 293, 295, 322, 345, 348, 354, 372, 411, 415, 428, 480, 485, 498, 538, 559, 564, 574], "permittivity_that_each_adds": [0.06, 1.47, 0.97, 0.0, 0.31, 16.9, 0.54, 0.66, 4.11, 2.11, 2.5, 2.12, 0.11, 0.13, 0.52, 0.19, 0.37, 0.17, 0.01, 0.1, 0.0, 0.43, 0.16, 0.77, 0.51], "other_optical_frequencies_cm-1": [54, 152, 158, 178, 179, 187, 189, 200, 222, 237, 248, 254, 289, 289, 342, 357, 358, 360, 368, 409, 455, 481, 491, 492, 504, 533, 549, 584, 599, 716, 721, 791], "highest_polar_longitudinal_frequency_cm-1": 676}, "ground_state": {"method": "r²SCAN+U", "program": "dft", "energy_above_hull_meV_per_atom": 46, "magnetic_order": "antiferromagnetic"}, "notes_on_the_results": {"notes": ["Perturbation theory here doesn't take r²SCAN with spin, so the electronic permittivity is PBEsol+U's, on the same structure. HSE06 gave no electronic permittivity. The response to a field didn't converge with the k-points of our usual mesh, and no finer one was run. So PBEsol stood in for HSE06, with a U of 2.8 eV on Cr. In our tests PBEsol+U's value was 8 to 34% above HSE06's in seven magnets, and 81% in one with a narrow gap, so it doesn't compare well with another crystal's in HSE06.", "Of the 35.2 that the ions add to the mean permittivity, 16.9 comes from the vibration at 235 cm⁻¹ (kinetic energy 55% O and 41% Cr) and 4.11 from that at 293 cm⁻¹ (55% O, 33% Cr and 13% Ca). The lowest vibration that adds 0.1 or more is at 168 cm⁻¹ (74% Ca and 18% Cr), and adds 1.47. The polar vibrations' mean frequency, weighted by what each adds and taken over inverse squares, is 254 cm⁻¹.", "The lowest optical vibration's kinetic energy is 81% Cr and 15% O, and the highest one's 100% O.", "With so narrow a gap the electronic permittivity can be far off.", "The structure's symmetry forbids piezoelectricity.", "For comparison, the crystal was relaxed again and calculated wholly in PBEsol, with a U of 2.8 eV on Cr. Its volume there is 1.0% smaller. That gives a mean electronic permittivity of 11.14 and a static one of 40.5, with the lowest vibration at 99 cm⁻¹. That relaxation, and any run in PBEsol with phonons or Berry phases, count in this record's times, but not in its values.", "The remaining notes are on the crystal's structure and ground state.", "In our tests on oxides of tetravalent or pentavalent Cr, so narrow a gap in r²SCAN with a U was typically a quarter of HSE06's. So it may be several times too narrow, though the only one that we could set against measurement was too wide."]}, "run_times": {"this_property": ["r²SCAN+U finite-difference Γ-point phonons with their ground state (20 atoms, 96 k-points, spin-polarised): 22 min on 16 vCPUs (AMD EPYC).", "r²SCAN+U single point with Berry-phase polarisation, 18 runs (20 atoms, 245 k-points, spin-polarised): 90 s to 4.2 min each on 16 vCPUs (AMD EPYC), summing to 62 min.", "HSE06 single point (20 atoms, 36 k-points, spin-polarised): 5.2 min on 16 vCPUs (AMD EPYC).", "HSE06 DFPT permittivity and Born charges with their ground state (20 atoms, 36 k-points, spin-polarised): 33 min on 32 vCPUs (AMD EPYC).", "PBEsol+U single point, 6 runs (20 atoms, spin-polarised): from 8 s (24 k-points, light settings) to 21 s (54 k-points) on 4 vCPUs (AMD EPYC), summing to 78 s.", "PBEsol+U single point, 3 runs (20 atoms, spin-polarised): from 18 s to 20 s (both of those: 200 k-points) on 16 vCPUs (AMD EPYC), summing to 57 s.", "PBEsol+U search for the lowest filling of the orbitals, 3 runs (20 atoms, 18 k-points, spin-polarised, light settings): 9 to 93 s each on 4 vCPUs (AMD EPYC), summing to 1.9 min.", "PBEsol+U single point with band energies, 4 runs (20 atoms, 200 k-points, spin-polarised): from 25 s (bands at 93 k-points) to 27 s (bands at 181 k-points) on 16 vCPUs (AMD EPYC), summing to 1.7 min.", "PBEsol+U DFPT permittivity and Born charges with their ground state (20 atoms, 200 k-points, 800-point k-mesh for the field's response in a reduced basis, spin-polarised): 8.9 min on 32 vCPUs (AMD EPYC).", "PBEsol+U relaxation (20 atoms, 96 k-points, spin-polarised, 8 steps): 24 s on 16 vCPUs (AMD EPYC).", "PBEsol+U DFPT Γ-point phonons, permittivity and Born charges with their ground state (20 atoms, 200 k-points, 800-point k-mesh for the field's response in a reduced basis, spin-polarised): 24 min on 32 vCPUs (AMD EPYC).", "Together these used 60 vCPU-hours."]}}